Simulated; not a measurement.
{"formula": "Ba14SrCa", "space_group": "P4/mmm", "property": "magnetic ground state among collinear orders", "method": {"name": "r²SCAN", "program": "dft", "known_error": "On metals with no moment on V to Ni or in an f shell in our tests, it told rightly whether a magnet has a net moment or is an antiferromagnet in 4 of 7, gave moments to 7 of 18 that have no magnetic order, and made weak magnets' moments several times too large. Its competing phases and elements may have used any of our builds. Put on one zero, their energies agreed within 0.13 meV per atom in nine of ten, but about one magnetic run in fifty ended in another state."}, "notes": ["The moments are spins alone, and a site's is that within a sphere whose radius is about 0.4 of its atom's shortest bond.", "A label such as Ba1 counts that element's sites, in the structure's order.", "The polarisation is averaged over about 0.1 eV."], "caution": "Some of these results are doubtful; see the notes after them.", "structure": {"cell": {"a": 10.024, "c": 10.409}, "sites": [["Ba", "1a", 0, 0, 0], ["Ba", "1c", 0.5, 0.5, 0], ["Ba", "2e", 0, 0.5, 0.5], ["Ba", "2f", 0, 0.5, 0], ["Ba", "8r", 0.2533, 0.2533, 0.2576], ["Sr", "1b", 0, 0, 0.5], ["Ca", "1d", 0.5, 0.5, 0.5]], "relaxed_in": "r²SCAN", "starting_structure": "a calculated one from the Alexandria database"}, "values": {"magnetic_order": "ferromagnetic", "kind_of_order_is_decided_in_this_method": false, "net_moment_μB_per_formula_unit": 0.64, "magnetisation_T": 0.007, "site_moments_μB": {"Ba1": 0.04, "Ba2": 0.05}, "spin_polarisation_at_fermi_level_percent": 28, "list_of_orders": [{"order": "parallel spins", "energy_meV_per_magnetic_atom": 0}, {"order": "no moments", "energy_meV_per_magnetic_atom": 141}]}, "ground_state": {"method": "r²SCAN", "program": "dft", "energy_above_hull_meV_per_atom": 0}, "notes_on_the_results": {"notes": ["By their coarse meshes of k-points, the list's energies can be several meV off.", "The magnetic order is undecided, since no order with opposed spins was tried. The values are for parallel spins. DFT often gives a metal weak moments that the real one lacks, so this one's may not be real.", "This is the lowest state found from two collinear starts. The list's distances and energies, per magnetic atom, are from rougher runs with fewer k-points, on the structure relaxed from parallel spins. With the two compared states relaxed and with the full k-points, the best other state lies 112 meV per magnetic atom higher. Most of the moment lies outside the spheres of the atoms that count as magnetic, so these energies aren't couplings between those atoms' spins. The atoms that count as magnetic here are 1/7 of the Ba and all of the Ca."]}}